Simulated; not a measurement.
{"formula": "TlAg2YBr6", "space_group": "R3", "property": "spin–orbit splittings at the band edges", "method": {"name": "r²SCAN with spin–orbit coupling", "program": "dft", "known_error": "In our tests on 11 semiconductors with no atom heavier than tellurium, r²SCAN's split-off energies were typically 5% under the measured ones (in Carrier and Wei, arXiv:cond-mat/0403409), while its gaps are usually too narrow, and its spin splittings have had only one test against measurement (Sakano et al., arXiv:1205.3005)."}, "notes": ["The bands, and so the gap, were made self-consistent with spin–orbit coupling, with no atom moved.", "Coordinates of k are in the reciprocal axes of the conventional cell.", "The remaining notes are on the crystal's structure and ground state.", "r²SCAN+rVV10 puts Cu's and Ag's filled d levels too high, so such a compound's gap is typically 1 to 2 eV too narrow, and can close."], "structure": {"cell": {"a": 7.269, "c": 20.093}, "sites": [["Tl", "3a", 0, 0, 0], ["Ag", "3a", 0, 0, 0.1838], ["Ag", "3a", 0, 0, 0.7048], ["Y", "3a", 0, 0, 0.5207], ["Br", "9b", 0.0001, 0.3429, 0.114], ["Br", "9b", 0.0748, 0.7377, 0.2746]], "relaxed_in": "r²SCAN+rVV10", "starting_structure": "a calculated one from the Alexandria database"}, "values": {"r²SCAN_gap_without_the_coupling_eV": 2.78, "r²SCAN_gap_with_the_coupling_eV": 2.77, "valence_top_at": "near k = (0, 0.44, 0.85)", "conduction_bottom_at": "Γ", "valence_spin_splitting_meV": 10, "valence_spin_splitting_coefficient_α_eV_Å": 0.09, "conduction_spin_splitting_meV": 0, "conduction_spin_splitting_coefficient_α_eV_Å": "under 0.05"}, "ground_state": {"method": "r²SCAN+rVV10", "program": "dft", "energy_above_hull_meV_per_atom": 46, "magnetic_order": "none"}, "notes_on_the_results": {"notes": ["Without the coupling, neither edge is a threefold level that lies clear of the other bands, so no split-off energy is given.", "Spins at the valence edge: the band's two branches lie 9.6 meV apart. The edge lies 0.073 Å⁻¹ from the zone-boundary point k = (0, 0.5, 1), where time reversal makes them meet, and 2.5 meV higher than the band there. Near that point they part by 2αk, with a linear coefficient α of 0.09 eV Å roughly along [2 0 1], 0.07 roughly along [1 1 0], and under 0.05 at right angles to both. The spins mix Rashba's pattern with a radial one. Their component along any one axis makes up at most 57% of their squared length, with each direction of k weighted by its splitting squared. The points that are equivalent to it, or nearly, have other axes, and over them all the share is 35%. Rashba's pattern makes up 52% of the spins' squared length, with the same weights.", "Spins at the conduction edge: the band's two branches lie within 1 meV of each other. Near Γ they have no splitting that is linear in k, or one with a coefficient under 0.05 eV Å. The fit gives about 0.034, which is too small to be resolved here."]}, "run_times": {"this_property": ["r²SCAN single point, 2 runs (10 atoms): 16 s (50 k-points) and 28 s (5×5×5 k-mesh) on 4 vCPUs (Intel Xeon).", "r²SCAN single point with band energies, 5 runs (10 atoms, 50 k-points): from 11 s (bands at 12 k-points) to 40 s (bands at 37 k-points) on 4 vCPUs (Intel Xeon), summing to 97 s.", "r²SCAN+SOC single point with band energies (10 atoms, 50 k-points, with a search for the band edges over many further k-points): 46 s on 16 vCPUs (Intel Xeon).", "Together these used 22 vCPU-minutes."]}}